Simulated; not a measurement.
{"series": "Selective deposition: Hhfac [hexafluoroacetylacetone (enol)] on each surface", "what_changes": "the surface", "about": "These values are gathered from the members' own records, and the series may have further members that aren't given here. A pair of members is compared in the methods that have both. The methods disagree on it if two put it in opposite orders, each by more than any stated margin, and it's otherwise too close to tell if one is within that margin. Signs are counted likewise. A percentage is null where the mean size is within the margin. Agreement between methods doesn't show that they're right.", "quantities": [{"quantity": "the whole molecule's adsorption energy, in eV", "methods_and_checks": ["Plane-wave PAW DFT on slabs in the DFT code. Learned potentials proposed the structures, r²SCAN+rVV10 converged them, and any other method is a single point on those. Energies have no zero-point terms. The fastest of the searched reactions is taken for each member, by transition-state theory at 250 °C and 10 Pa, so its sort can change along the series. No rate can exceed the gas's collisions with a site. A star marks what is bound to the surface, and an amorphous face is one small patch, whose sites may not be typical. A product can fall back until its by-product leaves, or until a further step uses it up, which is assumed to take a second. An H atom that splits off an arriving molecule on a metal is assumed not to return. This method's transition states missed our check against measurements: r²SCAN+rVV10 put 18 of 19, mostly of small molecules on silicon and metals, lower against the gas than experiments do, and was off by 0.38 eV on average (76% of their mean size, or 3.7 decades in a rate at 250 °C), and rev-vdW-DF2 by 0.30 eV (59%). A second check judged r²SCAN+rVV10's mean errors by pass marks that we fixed beforehand. Its measurements are mostly of small molecules, and its desorptions mostly of weakly bound ones, near 200 K. The 55 free-energy barriers to desorption from metals were 22% off, mostly too high, which passes, but is no better than guessing one value for all (rev-vdW-DF2 was 30% off, mostly too low, and misses). Without Au and Ag r²SCAN+rVV10's error is 32%, which would miss. The 31 on bare oxides and graphite were 18% off, which passes (rev-vdW-DF2 was 29% off, and misses). The 20 prefactors of desorption were 1.5 decades off, mostly too high, which only just passes, but is no better than guessing one value for all. The 16 free-energy barriers to a first reaction on metals were 26% off, mostly too low, which misses (rev-vdW-DF2 was 26% off, mostly too low, and misses). The 14 free-energy barriers to a layer's decomposition on metals were 51% off, mostly too high, which misses, and is no better than guessing one value for all (rev-vdW-DF2 was 50% off, and misses). The worst was four times too high, in a perfect layer that left its fragments no free site, and 3 more layers gave no value. The 10 chances that a precursor reacts at a collision were 4.2 decades off, too high in 8, which misses, and is no better than guessing one value for all (rev-vdW-DF2 was 4.0 decades off, too high in 8, and misses). About half of those references are our estimates from the dose that saturates a face, whereas the calculation is for its best site. The 12 chances that H₂ or CH₄ reacts at a collision with a metal were 1.6 decades off, too high in 12, which passes (rev-vdW-DF2 was 1.0 decades off, too high in 10, and passes). The 43 full layers' densities were 27% off, which misses. On metals the outcome was right for 42 of 43 molecules that react on heating, and 18 of 27 that leave whole, which misses. Another 5 of its slowest cases hadn't ended. No rate was checked for a precursor of Mo, Ru or Hf, on a native oxide, or for any precursor on a layer. These are calculated steps on ideal slabs, and no forecast of whether or where a film grows, even where the methods agree. A rule that we built on such steps called 22 of 50 published cases of selective deposition rightly (44%), where always saying “no selectivity” gets 25."], "members": [{"member": "amorphous Al₂O₃ with 7.2 OH per nm²", "r²SCAN+rVV10": -1.39, "rev-vdW-DF2": -1.18, "optB88-vdW": -1.42, "HSE06-D3(BJ)": -1.2, "ωB97M-V": -1.29}, {"member": "amorphous HfO₂ with 6.7 OH per nm²", "note": "One of its paths starts from a minimum at about -1.6 eV in r²SCAN+rVV10, which lies below the bound molecule but wasn't counted as whole. A molecule that settles there is held more firmly, and may face higher barriers, than is given.", "r²SCAN+rVV10": -1.21, "rev-vdW-DF2": -0.9, "optB88-vdW": -1.25, "HSE06-D3(BJ)": -1.1, "ωB97M-V": -1.28}, {"member": "amorphous SiO₂ with 4.1 OH per nm²", "rev-vdW-DF2": -0.8, "optB88-vdW": -1.08, "HSE06-D3(BJ)": -0.84, "ωB97M-V": -0.91}, {"member": "amorphous Si₃N₄ with 4.3 NH₂ and 4.3 NH per nm²", "r²SCAN+rVV10": -0.87, "rev-vdW-DF2": -0.73, "optB88-vdW": -0.96, "HSE06-D3(BJ)": -0.75, "ωB97M-V": -0.87}, {"member": "bare Cu(111)", "r²SCAN+rVV10": -0.82, "rev-vdW-DF2": -0.12, "optB88-vdW": -0.27}, {"member": "bare Mo(110)", "r²SCAN+rVV10": -3.65, "rev-vdW-DF2": -3.14, "optB88-vdW": -3.2}, {"member": "bare Ru(0001)", "r²SCAN+rVV10": -2.82, "rev-vdW-DF2": -2.21, "optB88-vdW": -2.22}, {"member": "bare TiN(100)", "r²SCAN+rVV10": -3.35, "rev-vdW-DF2": -2.72, "optB88-vdW": -3.03}, {"member": "bare W(110)", "r²SCAN+rVV10": -3.76, "rev-vdW-DF2": -3.19, "optB88-vdW": -3.19}, {"member": "methylated amorphous SiO₂ (a model of SiOCH), with 2.8 Si–CH₃ and 1.4 OH per nm²", "r²SCAN+rVV10": -0.86, "rev-vdW-DF2": -0.74, "optB88-vdW": -1.03, "HSE06-D3(BJ)": -0.78, "ωB97M-V": -0.88}]}, {"quantity": "the energy of the fastest reaction's top, from the reactants, in eV", "methods_and_checks": ["Plane-wave PAW DFT on slabs in the DFT code. Learned potentials proposed the structures, r²SCAN+rVV10 converged them, and any other method is a single point on those. Energies have no zero-point terms. The fastest of the searched reactions is taken for each member, by transition-state theory at 250 °C and 10 Pa, so its sort can change along the series. No rate can exceed the gas's collisions with a site. A star marks what is bound to the surface, and an amorphous face is one small patch, whose sites may not be typical. A product can fall back until its by-product leaves, or until a further step uses it up, which is assumed to take a second. An H atom that splits off an arriving molecule on a metal is assumed not to return. This method's transition states missed our check against measurements: r²SCAN+rVV10 put 18 of 19, mostly of small molecules on silicon and metals, lower against the gas than experiments do, and was off by 0.38 eV on average (76% of their mean size, or 3.7 decades in a rate at 250 °C), and rev-vdW-DF2 by 0.30 eV (59%). A second check judged r²SCAN+rVV10's mean errors by pass marks that we fixed beforehand. Its measurements are mostly of small molecules, and its desorptions mostly of weakly bound ones, near 200 K. The 55 free-energy barriers to desorption from metals were 22% off, mostly too high, which passes, but is no better than guessing one value for all (rev-vdW-DF2 was 30% off, mostly too low, and misses). Without Au and Ag r²SCAN+rVV10's error is 32%, which would miss. The 31 on bare oxides and graphite were 18% off, which passes (rev-vdW-DF2 was 29% off, and misses). The 20 prefactors of desorption were 1.5 decades off, mostly too high, which only just passes, but is no better than guessing one value for all. The 16 free-energy barriers to a first reaction on metals were 26% off, mostly too low, which misses (rev-vdW-DF2 was 26% off, mostly too low, and misses). The 14 free-energy barriers to a layer's decomposition on metals were 51% off, mostly too high, which misses, and is no better than guessing one value for all (rev-vdW-DF2 was 50% off, and misses). The worst was four times too high, in a perfect layer that left its fragments no free site, and 3 more layers gave no value. The 10 chances that a precursor reacts at a collision were 4.2 decades off, too high in 8, which misses, and is no better than guessing one value for all (rev-vdW-DF2 was 4.0 decades off, too high in 8, and misses). About half of those references are our estimates from the dose that saturates a face, whereas the calculation is for its best site. The 12 chances that H₂ or CH₄ reacts at a collision with a metal were 1.6 decades off, too high in 12, which passes (rev-vdW-DF2 was 1.0 decades off, too high in 10, and passes). The 43 full layers' densities were 27% off, which misses. On metals the outcome was right for 42 of 43 molecules that react on heating, and 18 of 27 that leave whole, which misses. Another 5 of its slowest cases hadn't ended. No rate was checked for a precursor of Mo, Ru or Hf, on a native oxide, or for any precursor on a layer. These are calculated steps on ideal slabs, and no forecast of whether or where a film grows, even where the methods agree. A rule that we built on such steps called 22 of 50 published cases of selective deposition rightly (44%), where always saying “no selectivity” gets 25."], "members": [{"member": "amorphous Al₂O₃ with 7.2 OH per nm²", "note": "OH* + Hhfac → hfac* + H₂O. In r²SCAN+rVV10 its products lie 0.59 eV above that top, which can matter more to its rate.", "r²SCAN+rVV10": -1.19, "rev-vdW-DF2": -0.98, "optB88-vdW": -1.2, "HSE06-D3(BJ)": -1.02, "ωB97M-V": -1.18}, {"member": "amorphous HfO₂ with 6.7 OH per nm²", "note": "OH* + Hhfac → hfac* + H₂O. In r²SCAN+rVV10 its products lie 1.26 eV above that top, which can matter more to its rate. One of its paths starts from a minimum at about -1.6 eV in r²SCAN+rVV10, which lies below the bound molecule but wasn't counted as whole. A molecule that settles there is held more firmly, and may face higher barriers, than is given.", "r²SCAN+rVV10": -1.49, "rev-vdW-DF2": -1.15, "optB88-vdW": -1.47, "HSE06-D3(BJ)": -1.44, "ωB97M-V": -1.45}, {"member": "amorphous SiO₂ with 4.1 OH per nm²", "note": "OH* + Hhfac → hfac* + H₂O. Another reaction is quicker, but mostly turns back (Hhfac → hfac* + H*, by O–H scission, opening one of the face's Si–O bonds).", "r²SCAN+rVV10": 0.22, "rev-vdW-DF2": 0.39, "optB88-vdW": 0.13, "HSE06-D3(BJ)": 0.43, "ωB97M-V": 0.36}, {"member": "amorphous Si₃N₄ with 4.3 NH₂ and 4.3 NH per nm²", "note": "Hhfac → C₅HO₂F₆* + H*. A path with no barrier was found."}, {"member": "bare Cu(111)", "note": "Hhfac → hfac* + H*, by O–H scission.", "r²SCAN+rVV10": 0.01, "rev-vdW-DF2": 0.4, "optB88-vdW": 0.21}, {"member": "bare Mo(110)", "note": "Hhfac → C₅HF₆O₂* + H*, by C–H scission.", "r²SCAN+rVV10": -2.94, "rev-vdW-DF2": -2.51, "optB88-vdW": -2.49}, {"member": "bare Ru(0001)", "note": "Hhfac → C₅HF₆O₂* + H*, by C–H scission.", "r²SCAN+rVV10": -2.05, "rev-vdW-DF2": -1.52, "optB88-vdW": -1.46}, {"member": "bare TiN(100)", "note": "Hhfac → hfac* + H*, by O–H scission, with the H going to the face's N.", "r²SCAN+rVV10": -2.66, "rev-vdW-DF2": -1.97, "optB88-vdW": -2.27}, {"member": "bare W(110)", "note": "Hhfac → hfac* + H*, by O–H scission.", "r²SCAN+rVV10": -2.85, "rev-vdW-DF2": -2.3, "optB88-vdW": -2.25}, {"member": "methylated amorphous SiO₂ (a model of SiOCH), with 2.8 Si–CH₃ and 1.4 OH per nm²", "note": "OH* + Hhfac → hfac* + H₂O.", "r²SCAN+rVV10": 0.25, "rev-vdW-DF2": 0.44, "optB88-vdW": 0.13, "HSE06-D3(BJ)": 0.41, "ωB97M-V": 0.17}], "agreement": {"margin": 0.03, "all methods": {"on_each_member's_sign": {"agree": 8, "disagree": 0, "too_close_to_tell": 1}, "on_each_pair's_order": {"agree": 31, "disagree": 3, "too_close_to_tell": 2}}, "rev-vdW-DF2 against r²SCAN+rVV10": {"on_each_member's_sign": {"agree": 8, "disagree": 0, "too_close_to_tell": 1}, "on_each_pair's_order": {"agree": 34, "disagree": 0, "too_close_to_tell": 2}, "mean_difference": 0.389, "mean_absolute_difference_as_percent_of_the_mean_size": 25.6, "mean_absolute_difference_in_changes_between_members_as_percent_of_their_mean_size": 13.8}, "optB88-vdW against r²SCAN+rVV10": {"on_each_member's_sign": {"agree": 8, "disagree": 0, "too_close_to_tell": 1}, "on_each_pair's_order": {"agree": 31, "disagree": 2, "too_close_to_tell": 3}, "mean_difference": 0.226, "mean_absolute_difference_as_percent_of_the_mean_size": 18.1, "mean_absolute_difference_in_changes_between_members_as_percent_of_their_mean_size": 22.0}, "HSE06-D3(BJ) against r²SCAN+rVV10": {"on_each_member's_sign": {"agree": 4, "disagree": 0}, "on_each_pair's_order": {"agree": 5, "disagree": 0, "too_close_to_tell": 1}, "mean_difference": 0.147, "mean_absolute_difference_as_percent_of_the_mean_size": 18.7, "mean_absolute_difference_in_changes_between_members_as_percent_of_their_mean_size": 7.4}, "ωB97M-V against r²SCAN+rVV10": {"on_each_member's_sign": {"agree": 4, "disagree": 0}, "on_each_pair's_order": {"agree": 5, "disagree": 0, "too_close_to_tell": 1}, "mean_difference": 0.0275, "mean_absolute_difference_as_percent_of_the_mean_size": 8.6, "mean_absolute_difference_in_changes_between_members_as_percent_of_their_mean_size": 10.4}}}, {"quantity": "the fastest reaction's barrier from the bound molecule, in eV", "methods_and_checks": ["Plane-wave PAW DFT on slabs in the DFT code. Learned potentials proposed the structures, r²SCAN+rVV10 converged them, and any other method is a single point on those. Energies have no zero-point terms. The fastest of the searched reactions is taken for each member, by transition-state theory at 250 °C and 10 Pa, so its sort can change along the series. No rate can exceed the gas's collisions with a site. A star marks what is bound to the surface, and an amorphous face is one small patch, whose sites may not be typical. A product can fall back until its by-product leaves, or until a further step uses it up, which is assumed to take a second. An H atom that splits off an arriving molecule on a metal is assumed not to return. This method's transition states missed our check against measurements: r²SCAN+rVV10 put 18 of 19, mostly of small molecules on silicon and metals, lower against the gas than experiments do, and was off by 0.38 eV on average (76% of their mean size, or 3.7 decades in a rate at 250 °C), and rev-vdW-DF2 by 0.30 eV (59%). A second check judged r²SCAN+rVV10's mean errors by pass marks that we fixed beforehand. Its measurements are mostly of small molecules, and its desorptions mostly of weakly bound ones, near 200 K. The 55 free-energy barriers to desorption from metals were 22% off, mostly too high, which passes, but is no better than guessing one value for all (rev-vdW-DF2 was 30% off, mostly too low, and misses). Without Au and Ag r²SCAN+rVV10's error is 32%, which would miss. The 31 on bare oxides and graphite were 18% off, which passes (rev-vdW-DF2 was 29% off, and misses). The 20 prefactors of desorption were 1.5 decades off, mostly too high, which only just passes, but is no better than guessing one value for all. The 16 free-energy barriers to a first reaction on metals were 26% off, mostly too low, which misses (rev-vdW-DF2 was 26% off, mostly too low, and misses). The 14 free-energy barriers to a layer's decomposition on metals were 51% off, mostly too high, which misses, and is no better than guessing one value for all (rev-vdW-DF2 was 50% off, and misses). The worst was four times too high, in a perfect layer that left its fragments no free site, and 3 more layers gave no value. The 10 chances that a precursor reacts at a collision were 4.2 decades off, too high in 8, which misses, and is no better than guessing one value for all (rev-vdW-DF2 was 4.0 decades off, too high in 8, and misses). About half of those references are our estimates from the dose that saturates a face, whereas the calculation is for its best site. The 12 chances that H₂ or CH₄ reacts at a collision with a metal were 1.6 decades off, too high in 12, which passes (rev-vdW-DF2 was 1.0 decades off, too high in 10, and passes). The 43 full layers' densities were 27% off, which misses. On metals the outcome was right for 42 of 43 molecules that react on heating, and 18 of 27 that leave whole, which misses. Another 5 of its slowest cases hadn't ended. No rate was checked for a precursor of Mo, Ru or Hf, on a native oxide, or for any precursor on a layer. These are calculated steps on ideal slabs, and no forecast of whether or where a film grows, even where the methods agree. A rule that we built on such steps called 22 of 50 published cases of selective deposition rightly (44%), where always saying “no selectivity” gets 25."], "members": [{"member": "amorphous Al₂O₃ with 7.2 OH per nm²", "note": "OH* + Hhfac → hfac* + H₂O. In r²SCAN+rVV10 its products lie 0.59 eV above that top, which can matter more to its rate.", "r²SCAN+rVV10": 0.2, "rev-vdW-DF2": 0.2, "optB88-vdW": 0.22, "HSE06-D3(BJ)": 0.18, "ωB97M-V": 0.11}, {"member": "amorphous SiO₂ with 4.1 OH per nm²", "note": "OH* + Hhfac → hfac* + H₂O. Another reaction is quicker, but mostly turns back (Hhfac → hfac* + H*, by O–H scission, opening one of the face's Si–O bonds).", "r²SCAN+rVV10": 1.14, "rev-vdW-DF2": 1.18, "optB88-vdW": 1.2, "HSE06-D3(BJ)": 1.27, "ωB97M-V": 1.27}, {"member": "bare Cu(111)", "note": "Hhfac → hfac* + H*, by O–H scission.", "r²SCAN+rVV10": 0.84, "rev-vdW-DF2": 0.52, "optB88-vdW": 0.48}, {"member": "bare Mo(110)", "note": "Hhfac → C₅HF₆O₂* + H*, by C–H scission.", "r²SCAN+rVV10": 0.71, "rev-vdW-DF2": 0.63, "optB88-vdW": 0.71}, {"member": "bare Ru(0001)", "note": "Hhfac → C₅HF₆O₂* + H*, by C–H scission.", "r²SCAN+rVV10": 0.77, "rev-vdW-DF2": 0.69, "optB88-vdW": 0.76}, {"member": "bare TiN(100)", "note": "Hhfac → hfac* + H*, by O–H scission, with the H going to the face's N.", "r²SCAN+rVV10": 0.68, "rev-vdW-DF2": 0.74, "optB88-vdW": 0.76}, {"member": "bare W(110)", "note": "Hhfac → hfac* + H*, by O–H scission.", "r²SCAN+rVV10": 0.91, "rev-vdW-DF2": 0.89, "optB88-vdW": 0.94}, {"member": "methylated amorphous SiO₂ (a model of SiOCH), with 2.8 Si–CH₃ and 1.4 OH per nm²", "note": "OH* + Hhfac → hfac* + H₂O.", "r²SCAN+rVV10": 1.11, "rev-vdW-DF2": 1.18, "optB88-vdW": 1.17, "HSE06-D3(BJ)": 1.2, "ωB97M-V": 1.05}], "agreement": {"margin": 0.03, "all methods": {"on_each_member's_sign": {"agree": 8, "disagree": 0}, "on_each_pair's_order": {"agree": 22, "disagree": 4, "too_close_to_tell": 2}}, "rev-vdW-DF2 against r²SCAN+rVV10": {"on_each_member's_sign": {"agree": 8, "disagree": 0}, "on_each_pair's_order": {"agree": 22, "disagree": 4, "too_close_to_tell": 2}, "mean_difference": -0.0413, "mean_absolute_difference_as_percent_of_the_mean_size": 10.5, "mean_absolute_difference_in_changes_between_members_as_percent_of_their_mean_size": 40.5}, "optB88-vdW against r²SCAN+rVV10": {"on_each_member's_sign": {"agree": 8, "disagree": 0}, "on_each_pair's_order": {"agree": 22, "disagree": 3, "too_close_to_tell": 3}, "mean_difference": -0.015, "mean_absolute_difference_as_percent_of_the_mean_size": 9.7, "mean_absolute_difference_in_changes_between_members_as_percent_of_their_mean_size": 38.5}, "HSE06-D3(BJ) against r²SCAN+rVV10": {"on_each_member's_sign": {"agree": 3, "disagree": 0}, "on_each_pair's_order": {"agree": 2, "disagree": 0, "too_close_to_tell": 1}, "mean_difference": 0.0667, "mean_absolute_difference_as_percent_of_the_mean_size": 9.8, "mean_absolute_difference_in_changes_between_members_as_percent_of_their_mean_size": 16.0}, "ωB97M-V against r²SCAN+rVV10": {"on_each_member's_sign": {"agree": 3, "disagree": 0}, "on_each_pair's_order": {"agree": 2, "disagree": 0, "too_close_to_tell": 1}, "mean_difference": -0.00667, "mean_absolute_difference_as_percent_of_the_mean_size": 11.4, "mean_absolute_difference_in_changes_between_members_as_percent_of_their_mean_size": 23.4}}}, {"quantity": "the fastest reaction's effective free-energy barrier G at 250 °C and 10 Pa, in eV, such that its rate for a site is (kT/h) exp(−G/kT)", "methods_and_checks": ["Plane-wave PAW DFT on slabs in the DFT code. Learned potentials proposed the structures, r²SCAN+rVV10 converged them, and any other method is a single point on those. Energies have no zero-point terms. The fastest of the searched reactions is taken for each member, by transition-state theory at 250 °C and 10 Pa, so its sort can change along the series. No rate can exceed the gas's collisions with a site. A star marks what is bound to the surface, and an amorphous face is one small patch, whose sites may not be typical. A product can fall back until its by-product leaves, or until a further step uses it up, which is assumed to take a second. An H atom that splits off an arriving molecule on a metal is assumed not to return. This method's transition states missed our check against measurements: r²SCAN+rVV10 put 18 of 19, mostly of small molecules on silicon and metals, lower against the gas than experiments do, and was off by 0.38 eV on average (76% of their mean size, or 3.7 decades in a rate at 250 °C), and rev-vdW-DF2 by 0.30 eV (59%). A second check judged r²SCAN+rVV10's mean errors by pass marks that we fixed beforehand. Its measurements are mostly of small molecules, and its desorptions mostly of weakly bound ones, near 200 K. The 55 free-energy barriers to desorption from metals were 22% off, mostly too high, which passes, but is no better than guessing one value for all (rev-vdW-DF2 was 30% off, mostly too low, and misses). Without Au and Ag r²SCAN+rVV10's error is 32%, which would miss. The 31 on bare oxides and graphite were 18% off, which passes (rev-vdW-DF2 was 29% off, and misses). The 20 prefactors of desorption were 1.5 decades off, mostly too high, which only just passes, but is no better than guessing one value for all. The 16 free-energy barriers to a first reaction on metals were 26% off, mostly too low, which misses (rev-vdW-DF2 was 26% off, mostly too low, and misses). The 14 free-energy barriers to a layer's decomposition on metals were 51% off, mostly too high, which misses, and is no better than guessing one value for all (rev-vdW-DF2 was 50% off, and misses). The worst was four times too high, in a perfect layer that left its fragments no free site, and 3 more layers gave no value. The 10 chances that a precursor reacts at a collision were 4.2 decades off, too high in 8, which misses, and is no better than guessing one value for all (rev-vdW-DF2 was 4.0 decades off, too high in 8, and misses). About half of those references are our estimates from the dose that saturates a face, whereas the calculation is for its best site. The 12 chances that H₂ or CH₄ reacts at a collision with a metal were 1.6 decades off, too high in 12, which passes (rev-vdW-DF2 was 1.0 decades off, too high in 10, and passes). The 43 full layers' densities were 27% off, which misses. On metals the outcome was right for 42 of 43 molecules that react on heating, and 18 of 27 that leave whole, which misses. Another 5 of its slowest cases hadn't ended. No rate was checked for a precursor of Mo, Ru or Hf, on a native oxide, or for any precursor on a layer. These are calculated steps on ideal slabs, and no forecast of whether or where a film grows, even where the methods agree. A rule that we built on such steps called 22 of 50 published cases of selective deposition rightly (44%), where always saying “no selectivity” gets 25."], "members": [{"member": "amorphous Al₂O₃ with 7.2 OH per nm²", "note": "OH* + Hhfac → hfac* + H₂O. In r²SCAN+rVV10 its products lie 0.59 eV above that top, which can matter more to its rate. In r²SCAN+rVV10 that rate is 10^4.2 s⁻¹."}, {"member": "amorphous HfO₂ with 6.7 OH per nm²", "note": "OH* + Hhfac → hfac* + H₂O. In r²SCAN+rVV10 its products lie 1.26 eV above that top, which can matter more to its rate. In r²SCAN+rVV10 that rate is 10^4.2 s⁻¹. One of its paths starts from a minimum at about -1.6 eV in r²SCAN+rVV10, which lies below the bound molecule but wasn't counted as whole. A molecule that settles there is held more firmly, and may face higher barriers, than is given.", "HSE06-D3(BJ)": 0.93}, {"member": "amorphous SiO₂ with 4.1 OH per nm²", "note": "OH* + Hhfac → hfac* + H₂O. Another reaction is quicker, but mostly turns back (Hhfac → hfac* + H*, by O–H scission, opening one of the face's Si–O bonds). In r²SCAN+rVV10 that rate is 10^-5.7 s⁻¹.", "r²SCAN+rVV10": 1.95, "rev-vdW-DF2": 2.11, "optB88-vdW": 1.86, "HSE06-D3(BJ)": 2.16, "ωB97M-V": 2.09}, {"member": "amorphous Si₃N₄ with 4.3 NH₂ and 4.3 NH per nm²", "note": "Hhfac → C₅HO₂F₆* + H*. A path with no barrier was found. No value is given, since a reaction is crossed far faster than any lasts, so that the rate would rest on what happens next."}, {"member": "bare Cu(111)", "note": "Hhfac → hfac* + H*, by O–H scission. In r²SCAN+rVV10 that rate is 10^0.8 s⁻¹. By r²SCAN+rVV10 at 250 °C its H could return within a second, so its rate holds only if that H is carried off.", "r²SCAN+rVV10": 1.27, "rev-vdW-DF2": 1.66, "optB88-vdW": 1.47}, {"member": "bare Mo(110)", "note": "Hhfac → C₅HF₆O₂* + H*, by C–H scission. In r²SCAN+rVV10 that rate is 10^4.2 s⁻¹. Even unreacted, the molecule stays bound for over a second."}, {"member": "bare Ru(0001)", "note": "Hhfac → C₅HF₆O₂* + H*, by C–H scission. In r²SCAN+rVV10 that rate is 10^4.2 s⁻¹. By r²SCAN+rVV10 at 250 °C its H could return within a second, so its rate holds only if that H is carried off. Even unreacted, the molecule stays bound for over a second."}, {"member": "bare TiN(100)", "note": "Hhfac → hfac* + H*, by O–H scission, with the H going to the face's N. No value is given, since a reaction is crossed far faster than any lasts, so that the rate would rest on what happens next. Even unreacted, the molecule stays bound for over a second."}, {"member": "bare W(110)", "note": "Hhfac → hfac* + H*, by O–H scission. In r²SCAN+rVV10 that rate is 10^4.2 s⁻¹. Even unreacted, the molecule stays bound for over a second."}, {"member": "methylated amorphous SiO₂ (a model of SiOCH), with 2.8 Si–CH₃ and 1.4 OH per nm²", "note": "OH* + Hhfac → hfac* + H₂O. In r²SCAN+rVV10 that rate is 10^-5.0 s⁻¹.", "r²SCAN+rVV10": 1.87, "rev-vdW-DF2": 2.07, "optB88-vdW": 1.76, "HSE06-D3(BJ)": 2.04, "ωB97M-V": 1.79}]}]}